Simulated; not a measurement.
{"formula": "Tb2Rh3Si5", "space_group": "C2/c", "property": "Bader charges", "method": {"name": "r²SCAN, with Bader's analysis of the density", "program": "our DFT code", "known_error": "In our tests on ten compounds of lanthanides with 4f in the core, our DFT code's charge on the lanthanide was 0.03 to 0.08 e higher than VASP's, and no other element's differed by more."}, "notes": ["Sites are numbered by element in the order of the structure's list, and are given only where an element's atoms differ by 0.05 e or more.", "A Bader charge is not an oxidation state: in a salt it's usually smaller, and in an alloy it also counts how the atoms share the space.", "Our own script averages the atoms' charges, and gives any maximum of the density on a bond between two like atoms of a non-metal or metalloid to those atoms.", "Electrons between the atoms, as in an electride, count as an atom's unless the density has a maximum there.", "The remaining notes are on the crystal's structure and ground state.", "Tb is calculated as trivalent, with its 4f electrons held in the core, so their moment and levels are left out. Its PAW file is pslibrary's, regenerated with an added f projector that was set by agreement with VASP."], "values": {"mean_charges_e": {"Tb": 1.62, "Rh": -1.3, "Si": 0.14}, "charges_of_unlike_sites_e": {"Rh1": -0.98, "Rh2": -1.47, "Si1": 0.5, "Si2": -0.05, "Si3": 0.21, "Si4": 0.01}, "mean_basin_volumes_Å3": {"Tb": 15.9, "Rh": 19.5, "Si": 14.5}}, "structure": {"cell": {"a": 11.083, "b": 11.772, "c": 5.669, "beta": 118.29}, "sites": [["Tb", "8f", 0.2327, 0.1338, 0.2384], ["Rh", "4e", 0, 0.5021, 0.25], ["Rh", "8f", 0.1009, 0.1394, 0.6262], ["Si", "4e", 0, 0.0114, 0.25], ["Si", "4e", 0, 0.2757, 0.25], ["Si", "4e", 0, 0.7113, 0.25], ["Si", "8f", 0.1609, 0.3954, 0.1605]], "relaxed_in": "r²SCAN", "starting_structure": "a calculated one from the Materials Project"}, "ground_state": {"method": "r²SCAN", "program": "our DFT code", "energy_above_hull_meV_per_atom": 0, "magnetic_order_without_4f_moments": "none"}, "run_times": {"this_property": ["Our DFT code, r²SCAN single point with Bader charges (20 atoms, 288 k-points): 40 s on 16 vCPUs (AMD EPYC)."]}}